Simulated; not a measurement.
{"step": "CH2CC* → CHCC* + H*", "face": "NiAl(100)", "about": "Part of a network of reactions for the thermal atomic layer deposition of NiAl on itself. The slab was cut from the crystal at rev-vdW-DF2's lattice (a = 2.881 Å), and is 8.6 Å thick, with its lowest 57% of atoms held and Al outermost. In rev-vdW-DF2 its surface energy is 26% above that of the lowest face that was tried, (110), at chemical potentials midway between those of the film's equilibria with its two neighbouring solids. In rev-vdW-DF2's tests of this slab with Cl, CO and an adatom, a finer k-mesh than the energies' moved an energy of adsorption by up to 0.02 eV (1.4%), a wider cell (where the site was the same) by 0.007 eV (0.4%), and more held layers by 0.03 eV (1.9%), where the percentages are of those energies' mean size.", "method": "Plane-wave PAW DFT in our DFT code. rev-vdW-DF2 made the structures and vibrations, from starts that learned potentials proposed, and r²SCAN+rVV10, optB88-vdW and RPBE are single points on those structures. optB88-vdW is close kin to rev-vdW-DF2, so their agreement shows little, and RPBE has no dispersion, so it binds large fragments too weakly. A star marks what is adsorbed. Each fragment is alone in its cell on a clean face, where a film that grows is crowded and rough. Energies are electronic, with no zero-point energy unless they say so. The slab is Al48Ni36, with its lowest 48 atoms held, in a cell of 1.00 nm² by 25 Å, with a dipole correction. Its k-mesh is 2×2 shifted for structures and 3×3 shifted for energies, which are extrapolated from a Gaussian smearing of 0.2 eV. Each energy had a search for lower electronic states. rev-vdW-DF2's also tested for a magnet, and the other methods have spin only where it found one. Wavenumbers are with the slab held still, so by the reduced mass the stretch of a bond to one of its atoms is too low, by up to about half where that atom is much the lighter. Reactants and products are each at their lowest found, and apart, from runs that aren't among those timed here. Atoms count as bonded within 1.22 times the sum of their covalent radii plus 0.1 Å, and hollows of different stacking aren't told apart.", "search": "The learned potential PET-MAD began 18 scans and 40 guesses with the bonds half made, and refined the lowest, which it also tried at 24 other places. Another learned potential climbed from 32 copies of the lowest tops. DFT tried 2 of the lowest paths, and a lower one may exist. Moves between sites and conformers are taken to be faster than the step. One calculator jumped between all these structures, which is the likely cause of any warning on its trajectory's energy.", "known_errors": ["Against 15 barriers of small molecules on Ru, Rh, Ir and NiAl, derived from measurements (three are those of functionals that match molecular beams, one of them RPBE), the mean absolute error was 0.41 eV (46% of the mean size) in rev-vdW-DF2, 0.50 (55%) in r²SCAN+rVV10, 0.35 (39%) in optB88-vdW and 0.16 (18%) in RPBE. On average rev-vdW-DF2 put the 7 from the gas 0.56 eV (77%) too low, the 5 splittings on the surface 0.29 eV (31%) too low and the 3 recombinations 0.28 eV (22%) too high. In rev-vdW-DF2, 29 differences between them of over 0.2 eV (0.87 on average) were 58% off, and 86% had the right sign. So rev-vdW-DF2 missed our pass mark (0.2 eV and 25%, with differences under 50% off and 85% right in sign). RPBE met it. Trends between faces are barely tested. No measured case had a halogen, a precursor or a large ligand, or was on Mo or a silicide.", "A random 162 steps were searched again on PET-MAD alone, about three times as hard and from another seed. In rev-vdW-DF2 its top was over 0.1 eV lower (about 14% of a typical barrier) in 24, and that much higher in 11. Only 10 of the lower ones were converged saddles that lead to the products, and those were at most 0.5 eV lower.", "As a test of the program alone, VASP made r²SCAN+rVV10 single points on the same structures for 1099 steps of smaller fragments without spin. Its barriers differed from our DFT code's by a mean 0.004 eV (0.6% of their mean size), and by at most 0.03."], "outcome": "The top is a saddle that was converged on DFT's forces, with a negative curvature along its mode. DFT relaxations from its two sides gave the structures before and after it. Those could stop at 0.05 eV/Å, so either may be a shelf and no true minimum.", "top_above_the_reactants_eV": {"rev-vdW-DF2": 1.45, "r²SCAN+rVV10": 1.57, "optB88-vdW": 1.4, "RPBE": 1.38, "range": "0.19 eV, 13% of their mean size (0.17 eV without RPBE)"}, "reaction_energy_eV": {"rev-vdW-DF2": -0.06, "r²SCAN+rVV10": -0.11, "optB88-vdW": -0.16, "RPBE": -0.11, "range": "0.10 eV, 91% of their mean size (0.10 eV without RPBE)", "signs": "agree"}, "rates": {"about": "By transition-state theory, at kT/h over the highest in free energy of the top and the two sides, with no tunnelling, diffusion or count of equivalent paths. Where two fragments meet, a constant is per site, and is to be multiplied by both coverages. The adsorbate's atoms vibrate harmonically on a rigid slab, with imaginary modes and those under 50 cm⁻¹ raised to that, which understates the entropy of what is loosely bound.", "°C": [200, 300, 400], "forward": {"rev-vdW-DF2_zero_point_change_to_the_top_eV": -0.19, "rev-vdW-DF2_prefactor_over_the_top_at_300_°C_per_s": "2.2e+13", "log10_rate_constant_per_s": {"rev-vdW-DF2": [-0.2, 2.3, 4.0], "r²SCAN+rVV10": [-1.5, 1.2, 3.1], "optB88-vdW": [0.4, 2.7, 4.4], "RPBE": [0.6, 2.9, 4.5], "range": [2.1, 1.7, 1.4], "range_without_RPBE": [1.9, 1.5, 1.3]}}, "backward": {"rev-vdW-DF2_zero_point_change_to_the_top_eV": -0.06, "rev-vdW-DF2_prefactor_over_the_top_at_300_°C_per_s": "1.2e+13", "log10_rate_constant_per_s": {"rev-vdW-DF2": [-2.4, 0.4, 2.3], "r²SCAN+rVV10": [-4.2, -1.1, 1.0], "optB88-vdW": [-2.9, -0.1, 1.9], "RPBE": [-2.1, 0.6, 2.5], "range": [2.1, 1.7, 1.5], "range_without_RPBE": [1.8, 1.5, 1.3]}}}, "in_rev-vdW-DF2": {"apart": {"CH2CC*": "C to 2 Al and 1 Ni; C to 2 Al; C to 1 Al", "CHCC*": "C to 2 Al (×2)", "H*": "H to 1 Al"}, "along_the_path": {"before": {"eV_against_the_top_on_the_structures_mesh": -1.07, "parting_C3–H4_Å": 1.1, "bonded": "C to 2 Al; C to 1 Al (×2)"}, "top": {"eV_against_the_top_on_the_structures_mesh": 0.0, "parting_C3–H4_Å": 1.65, "bonded": "C to 2 Al; C to 1 Al; H to 1 Al"}, "after": {"eV_against_the_top_on_the_structures_mesh": -0.61, "parting_C3–H4_Å": 3.02, "bonded": "C to 2 Al; C to 1 Al; H to 1 Al"}}, "at_the_top": {"bonds_to_the_slab_Å": {"C1–Al(s)": [2.02, 2.02], "C3–Al(s)": [2.04], "H4–Al(s)": [1.75]}, "own_bonds_Å": {"C1–C2": 1.29, "C2–C3": 1.35, "C3–H5": 1.09}, "bader_charge_e": -2.34, "bader_charges_e": {"C1": -1.06, "C2": -0.36, "C3": -0.56, "H4": -0.44, "H5": 0.07}, "work_function_eV": {"clean": 4.22, "with_it": 4.41}, "largest_move_of_a_slab_atom_Å": 0.17, "wavenumbers_cm-1": "1038i 148 183 308 350 429 473 565 680 740 973 1138 1216 1757 3069", "structure_Å": "C1 0.00 0.00 1.54; C2 0.65 -1.00 2.04; C3 1.61 -1.95 2.02; H4 2.86 -0.95 1.62; H5 2.01 -2.45 2.90; Al(s) -0.95 -0.93 0.03; Al(s) 0.64 1.29 0.13; Al(s) 1.56 -2.65 0.11; Al(s) 3.19 -0.24 0.06"}}, "run_times": ["a search for a fragment's poses with the learned potential PET-MAD (89 atoms): 398 s on 16 vCPUs (AMD EPYC).", "a search for a step's saddles with the learned potential PET-MAD (89 atoms): 1,547 s on 16 vCPUs (Intel Xeon).", "rev-vdW-DF2 search for a saddle and its ends in our DFT code, with the learned potential PET-MAD choosing the steps (89 atoms): 691 s on 16 vCPUs (Intel Xeon).", "rev-vdW-DF2 relaxation of a slab in our DFT code (84 atoms): 53 s on 16 vCPUs (Intel Xeon).", "rev-vdW-DF2 single point on a slab in our DFT code, with a search for lower electronic states, 3 runs (84 to 89 atoms): 25 to 516 s each on 16 vCPUs (AMD EPYC, Intel Xeon).", "r²SCAN+rVV10 single point on a slab in our DFT code, with a search for lower electronic states, 2 runs (84 to 89 atoms): 121 to 214 s each on 16 vCPUs (AMD EPYC, Intel Xeon).", "optB88-vdW single point on a slab in our DFT code, with a search for lower electronic states, 2 runs (84 to 89 atoms): 37 to 53 s each on 16 vCPUs (AMD EPYC).", "RPBE single point on a slab in our DFT code, with a search for lower electronic states, 2 runs (84 to 89 atoms): 58 to 178 s each on 16 vCPUs (Intel Xeon).", "searches for saddles and their ends with a learned potential, and not DFT (89 atoms): 20 s on one shared H100.", "rev-vdW-DF2 force constants of an adsorbate by finite differences in our DFT code (89 atoms): 743 s on 16 vCPUs (Intel Xeon)."]}